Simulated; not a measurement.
{"material": "amorphous Zr₀.₉Ga₀.₁O₁.₉₅ on 4H-SiC", "family": "amorphous insulators on GaN and silicon carbide", "design": {"channel": "4H-SiC", "host": "Zr", "guest": "Ga", "share": 0.1, "nitrogen": 0}, "what": "one periodic stack of amorphous Zr₀.₉Ga₀.₁O₁.₉₅ and 4H-SiC(0001), with two interfaces", "formula": "Ga4Zr31C120H24O80Si120", "method": "Quenched from the melt with the learned potential PET-MAD, and partly relaxed in r²SCAN with the channel's inner planes held. The barriers use this stack's line-up, HSE06 edges for the channel, and dielectric-dependent PBE0 edges for the vibrating glass. The channel is two mirrored halves, whose backs are capped with hydrogen and face each other across a gap.", "check_against_measurements": {"summary": "Barriers for holes were compared with 18 photoemission values from three groups, mostly of simple oxides on GaN. A change of insulator within one group's values was 0.63 eV off, against 1.03 eV for predicting no change, but among the metal oxides alone it was hardly better than predicting no change. Barriers for electrons failed the same check (1.6 eV off, no better than no change), and oxynitrides, the interface's own dipole and the other properties are unchecked.", "properties": {"barrier for holes": {"bar": "missed, with an error in a change of 0.63 eV, where 0.5 was allowed and predicting no change gives 1.03", "least_change_taken_as_resolved": "0.65 eV"}}, "failed": {"barrier for electrons": "an error in a change of 1.63 eV, against a bar of 0.50 and 1.60 for predicting no change"}}, "known_limit": "Against 12 measured cases on GaN and SiC, ten of this method's conduction edges were within about 0.8 eV, as often high as low. MgO's was about 3 eV too low, and that of an oxide of Al and Ti 1.5 eV too high. So a change in the barrier for electrons between insulators was no better than predicting none.", "caveats": ["By our own rule, a cell is partly crystallised if its cations' strongest Bragg peak is over half a perfect crystal's. Glassy ones have 0.15 to 0.4 of it, and some lie between.", "The hybrid's gaps of these glasses can miss those of real films by about 2 eV either way. Silica's is 9.9 eV against a measured 8.9 (Afanas'ev and Stesmans, 2000), and MgO's barriers on GaN are 2.3 eV for holes and 0.1 for electrons, against a measured 1.2 and 2.8 (Supardan and colleagues, 2019)."], "quench_ps": 13.8, "partly_crystallised": false, "strongest_bragg_peak_of_the_cations": 0.31, "barriers_ev": {"electrons": 0.717, "holes": 1.792}, "r2scan_gap_at_one_k_point_ev": 1.615, "largest_force_left_ev_angstrom": 0.058, "structure_from_learned_potential": {"lattice_angstrom": [[9.228, 5.328, 0.0], [-9.228, 5.328, 0.0], [0.0, 0.0, 44.828]], "sites_fractional": [["Si", 0.0025, 0.503, 0.6133], ["Si", 0.1688, 0.8374, 0.6122], ["Si", 0.0006, 0.0034, 0.6115], ["Si", 0.1668, 0.3325, 0.6105], ["Si", 0.3327, 0.665, 0.6126], ["Si", 0.3332, 0.17, 0.6103], ["Si", 0.5018, 0.5027, 0.6115], ["Si", 0.6689, 0.8382, 0.6116], ["Si", 0.4964, 0.9987, 0.6099], ["Si", 0.6679, 0.3376, 0.6121], ["Si", 0.8401, 0.6729, 0.6116], ["Si", 0.8289, 0.1685, 0.612], ["C", 0.1673, 0.6688, 0.5986], ["C", 0.3322, 0.0014, 0.5968], ["C", 0.1662, 0.1671, 0.5967], ["C", 0.3347, 0.5012, 0.5973], ["C", 0.4992, 0.8324, 0.5977], ["C", 0.502, 0.3364, 0.5974], ["C", 0.6704, 0.6708, 0.5981], ["C", 0.834, 0.0042, 0.5976], ["C", 0.6634, 0.1686, 0.5975], ["C", 0.8361, 0.5029, 0.5982], ["C", 0.0034, 0.8375, 0.5975], ["C", 0.9985, 0.3351, 0.5983], ["Si", 0.1665, 0.6668, 0.5558], ["Si", 0.3327, 0.9998, 0.555], ["Si", 0.1663, 0.1665, 0.555], ["Si", 0.3338, 0.5005, 0.5553], ["Si", 0.4996, 0.8326, 0.5554], ["Si", 0.5006, 0.3339, 0.5553], ["Si", 0.6674, 0.6675, 0.5556], ["Si", 0.8335, 0.0009, 0.5554], ["Si", 0.6661, 0.1673, 0.5553], ["Si", 0.834, 0.5004, 0.5556], ["Si", 0.0007, 0.834, 0.5553], ["Si", 0.9994, 0.3338, 0.5557], ["C", 0.1667, 0.5, 0.5412], ["C", 0.3333, 0.8333, 0.5412], ["C", 0.1667, 1.0, 0.5412], ["C", 0.3333, 0.3333, 0.5412], ["C", 0.5, 0.6667, 0.5412], ["C", 0.5, 0.1667, 0.5412], ["C", 0.6667, 0.5, 0.5412], ["C", 0.8333, 0.8333, 0.5412], ["C", 0.6667, 1.0, 0.5412], ["C", 0.8333, 0.3333, 0.5412], ["C", 0.0, 0.6667, 0.5412], ["C", 0.0, 0.1667, 0.5412], ["Si", 0.1667, 0.5, 0.499], ["Si", 0.3333, 0.8333, 0.499], ["Si", 0.1667, 1.0, 0.499], ["Si", 0.3333, 0.3333, 0.499], ["Si", 0.5, 0.6667, 0.499], ["Si", 0.5, 0.1667, 0.499], ["Si", 0.6667, 0.5, 0.499], ["Si", 0.8333, 0.8333, 0.499], ["Si", 0.6667, 1.0, 0.499], ["Si", 0.8333, 0.3333, 0.499], ["Si", 0.0, 0.6667, 0.499], ["Si", 0.0, 0.1667, 0.499], ["C", 0.1667, 0.6667, 0.4849], ["C", 0.3333, 0.0, 0.4849], ["C", 0.1667, 0.1667, 0.4849], ["C", 0.3333, 0.5, 0.4849], ["C", 0.5, 0.8333, 0.4849], ["C", 0.5, 0.3333, 0.4849], ["C", 0.6667, 0.6667, 0.4849], ["C", 0.8333, 0.0, 0.4849], ["C", 0.6667, 0.1667, 0.4849], ["C", 0.8333, 0.5, 0.4849], ["C", 0.0, 0.8333, 0.4849], ["C", 0.0, 0.3333, 0.4849], ["Si", 0.1667, 0.6667, 0.4428], ["Si", 0.3333, 0.0, 0.4428], ["Si", 0.1667, 0.1667, 0.4428], ["Si", 0.3333, 0.5, 0.4428], ["Si", 0.5, 0.8333, 0.4428], ["Si", 0.5, 0.3333, 0.4428], ["Si", 0.6667, 0.6667, 0.4428], ["Si", 0.8333, 0.0, 0.4428], ["Si", 0.6667, 0.1667, 0.4428], ["Si", 0.8333, 0.5, 0.4428], ["Si", 0.0, 0.8333, 0.4428], ["Si", 0.0, 0.3333, 0.4428], ["C", 1.0, 0.5, 0.4289], ["C", 0.1667, 0.8333, 0.4289], ["C", 0.0, 0.0, 0.4289], ["C", 0.1667, 0.3333, 0.4289], ["C", 0.3333, 0.6667, 0.4289], ["C", 0.3333, 0.1667, 0.4289], ["C", 0.5, 0.5, 0.4289], ["C", 0.6667, 0.8333, 0.4289], ["C", 0.5, 1.0, 0.4289], ["C", 0.6667, 0.3333, 0.4289], ["C", 0.8333, 0.6667, 0.4289], ["C", 0.8333, 0.1667, 0.4289], ["Si", 1.0, 0.5, 0.3867], ["Si", 0.1667, 0.8333, 0.3867], ["Si", 0.0, 0.0, 0.3867], ["Si", 0.1667, 0.3333, 0.3867], ["Si", 0.3333, 0.6667, 0.3867], ["Si", 0.3333, 0.1667, 0.3867], ["Si", 0.5, 0.5, 0.3867], ["Si", 0.6667, 0.8333, 0.3867], ["Si", 0.5, 1.0, 0.3867], ["Si", 0.6667, 0.3333, 0.3867], ["Si", 0.8333, 0.6667, 0.3867], ["Si", 0.8333, 0.1667, 0.3867], ["C", 0.1667, 0.6667, 0.3726], ["C", 0.3333, 0.0, 0.3726], ["C", 0.1667, 0.1667, 0.3726], ["C", 0.3333, 0.5, 0.3726], ["C", 0.5, 0.8333, 0.3726], ["C", 0.5, 0.3333, 0.3726], ["C", 0.6667, 0.6667, 0.3726], ["C", 0.8333, 0.0, 0.3726], ["C", 0.6667, 0.1667, 0.3726], ["C", 0.8333, 0.5, 0.3726], ["C", 0.0, 0.8333, 0.3726], ["C", 0.0, 0.3333, 0.3726], ["H", 0.1667, 0.6667, 0.3487], ["H", 0.3333, 0.0, 0.3487], ["H", 0.1667, 0.1667, 0.3487], ["H", 0.3333, 0.5, 0.3487], ["H", 0.5, 0.8333, 0.3487], ["H", 0.5, 0.3333, 0.3487], ["H", 0.6667, 0.6667, 0.3487], ["H", 0.8333, 0.0, 0.3487], ["H", 0.6667, 0.1667, 0.3487], ["H", 0.8333, 0.5, 0.3487], ["H", 0.0, 0.8333, 0.3487], ["H", 0.0, 0.3333, 0.3487], ["Si", 0.001, 0.5048, 0.9996], ["Si", 0.1719, 0.8337, 0.9984], ["Si", 0.0016, 0.9984, 0.9994], ["Si", 0.1679, 0.3309, 0.0006], ["Si", 0.3334, 0.6673, 0.0014], ["Si", 0.3287, 0.1655, 0.9976], ["Si", 0.502, 0.5016, 0.0006], ["Si", 0.6662, 0.8306, 0.9999], ["Si", 0.4985, 1.0, 0.9994], ["Si", 0.6689, 0.338, 0.9987], ["Si", 0.8338, 0.6654, 0.001], ["Si", 0.8335, 0.1668, 0.0072], ["C", 0.1676, 0.6668, 0.0145], ["C", 0.3342, 0.0027, 0.0135], ["C", 0.165, 0.1652, 0.0144], ["C", 0.3333, 0.4993, 0.0142], ["C", 0.5015, 0.8344, 0.0139], ["C", 0.4987, 0.332, 0.0126], ["C", 0.6675, 0.6668, 0.0149], ["C", 0.8334, 0.999, 0.0136], ["C", 0.6664, 0.168, 0.0132], ["C", 0.834, 0.4999, 0.0148], ["C", 0.0024, 0.8328, 0.0132], ["C", 0.0014, 0.335, 0.0134], ["Si", 0.1666, 0.6673, 0.0562], ["Si", 0.333, 0.0005, 0.0555], ["Si", 0.167, 0.1662, 0.0561], ["Si", 0.3336, 0.4998, 0.0563], ["Si", 0.4998, 0.8332, 0.0561], ["Si", 0.4995, 0.3329, 0.0554], ["Si", 0.6665, 0.6663, 0.0565], ["Si", 0.8334, 0.9992, 0.0568], ["Si", 0.6658, 0.167, 0.0565], ["Si", 0.8334, 0.5004, 0.0563], ["Si", 0.0013, 0.8334, 0.0556], ["Si", 0.0007, 0.3342, 0.0567], ["C", 0.1667, 0.5, 0.0701], ["C", 0.3333, 0.8333, 0.0701], ["C", 0.1667, 1.0, 0.0701], ["C", 0.3333, 0.3333, 0.0701], ["C", 0.5, 0.6667, 0.0701], ["C", 0.5, 0.1667, 0.0701], ["C", 0.6667, 0.5, 0.0701], ["C", 0.8333, 0.8333, 0.0701], ["C", 0.6667, 1.0, 0.0701], ["C", 0.8333, 0.3333, 0.0701], ["C", 0.0, 0.6667, 0.0701], ["C", 0.0, 0.1667, 0.0701], ["Si", 0.1667, 0.5, 0.1123], ["Si", 0.3333, 0.8333, 0.1123], ["Si", 0.1667, 1.0, 0.1123], ["Si", 0.3333, 0.3333, 0.1123], ["Si", 0.5, 0.6667, 0.1123], ["Si", 0.5, 0.1667, 0.1123], ["Si", 0.6667, 0.5, 0.1123], ["Si", 0.8333, 0.8333, 0.1123], ["Si", 0.6667, 1.0, 0.1123], ["Si", 0.8333, 0.3333, 0.1123], ["Si", 0.0, 0.6667, 0.1123], ["Si", 0.0, 0.1667, 0.1123], ["C", 0.1667, 0.6667, 0.1264], ["C", 0.3333, 0.0, 0.1264], ["C", 0.1667, 0.1667, 0.1264], ["C", 0.3333, 0.5, 0.1264], ["C", 0.5, 0.8333, 0.1264], ["C", 0.5, 0.3333, 0.1264], ["C", 0.6667, 0.6667, 0.1264], ["C", 0.8333, 0.0, 0.1264], ["C", 0.6667, 0.1667, 0.1264], ["C", 0.8333, 0.5, 0.1264], ["C", 0.0, 0.8333, 0.1264], ["C", 0.0, 0.3333, 0.1264], ["Si", 0.1667, 0.6667, 0.1685], ["Si", 0.3333, 0.0, 0.1685], ["Si", 0.1667, 0.1667, 0.1685], ["Si", 0.3333, 0.5, 0.1685], ["Si", 0.5, 0.8333, 0.1685], ["Si", 0.5, 0.3333, 0.1685], ["Si", 0.6667, 0.6667, 0.1685], ["Si", 0.8333, 0.0, 0.1685], ["Si", 0.6667, 0.1667, 0.1685], ["Si", 0.8333, 0.5, 0.1685], ["Si", 0.0, 0.8333, 0.1685], ["Si", 0.0, 0.3333, 0.1685], ["C", 1.0, 0.5, 0.1824], ["C", 0.1667, 0.8333, 0.1824], ["C", 0.0, 0.0, 0.1824], ["C", 0.1667, 0.3333, 0.1824], ["C", 0.3333, 0.6667, 0.1824], ["C", 0.3333, 0.1667, 0.1824], ["C", 0.5, 0.5, 0.1824], ["C", 0.6667, 0.8333, 0.1824], ["C", 0.5, 1.0, 0.1824], ["C", 0.6667, 0.3333, 0.1824], ["C", 0.8333, 0.6667, 0.1824], ["C", 0.8333, 0.1667, 0.1824], ["Si", 1.0, 0.5, 0.2247], ["Si", 0.1667, 0.8333, 0.2247], ["Si", 0.0, 0.0, 0.2247], ["Si", 0.1667, 0.3333, 0.2247], ["Si", 0.3333, 0.6667, 0.2247], ["Si", 0.3333, 0.1667, 0.2247], ["Si", 0.5, 0.5, 0.2247], ["Si", 0.6667, 0.8333, 0.2247], ["Si", 0.5, 1.0, 0.2247], ["Si", 0.6667, 0.3333, 0.2247], ["Si", 0.8333, 0.6667, 0.2247], ["Si", 0.8333, 0.1667, 0.2247], ["C", 0.1667, 0.6667, 0.2387], ["C", 0.3333, 0.0, 0.2387], ["C", 0.1667, 0.1667, 0.2387], ["C", 0.3333, 0.5, 0.2387], ["C", 0.5, 0.8333, 0.2387], ["C", 0.5, 0.3333, 0.2387], ["C", 0.6667, 0.6667, 0.2387], ["C", 0.8333, 0.0, 0.2387], ["C", 0.6667, 0.1667, 0.2387], ["C", 0.8333, 0.5, 0.2387], ["C", 0.0, 0.8333, 0.2387], ["C", 0.0, 0.3333, 0.2387], ["H", 0.1667, 0.6667, 0.2626], ["H", 0.3333, 0.0, 0.2626], ["H", 0.1667, 0.1667, 0.2626], ["H", 0.3333, 0.5, 0.2626], ["H", 0.5, 0.8333, 0.2626], ["H", 0.5, 0.3333, 0.2626], ["H", 0.6667, 0.6667, 0.2626], ["H", 0.8333, 0.0, 0.2626], ["H", 0.6667, 0.1667, 0.2626], ["H", 0.8333, 0.5, 0.2626], ["H", 0.0, 0.8333, 0.2626], ["H", 0.0, 0.3333, 0.2626], ["Zr", 0.3316, 0.504, 0.9375], ["O", 0.2367, 0.3345, 0.9091], ["O", 0.6822, 0.3569, 0.6494], ["O", 0.1767, 0.846, 0.6494], ["Zr", 0.3209, 0.2874, 0.8678], ["O", 0.8554, 0.6798, 0.6486], ["O", 0.5764, 0.9092, 0.8033], ["O", 0.173, 0.0684, 0.76], ["Zr", 0.3608, 0.8452, 0.9353], ["Zr", 0.1666, 0.5689, 0.7547], ["Zr", 0.3211, 0.1396, 0.7962], ["O", 0.1513, 0.7537, 0.8391], ["O", 0.5668, 0.1182, 0.695], ["Ga", 0.0058, 0.7908, 0.816], ["Zr", 0.0671, 0.7018, 0.6856], ["O", 0.5424, 0.8687, 0.9131], ["O", 0.2976, 0.7837, 0.7655], ["O", 0.7778, 0.9885, 0.8545], ["Zr", 0.5894, 0.9282, 0.6794], ["O", 0.709, 0.7005, 0.7533], ["O", 0.859, 0.5282, 0.6985], ["O", 0.4259, 0.7868, 0.8515], ["O", 0.0658, 0.2455, 0.8644], ["O", 0.9663, 0.4299, 0.8593], ["Zr", 0.713, 0.8389, 0.7871], ["O", 0.1836, 0.9027, 0.7954], ["O", 0.2016, 0.1051, 0.8374], ["O", 0.937, 0.1541, 0.9174], ["O", 0.1966, 0.0849, 0.8947], ["O", 0.4994, 0.9985, 0.9635], ["O", 0.2843, 0.8915, 0.9004], ["O", 0.1596, 0.5961, 0.708], ["Zr", 0.6692, 0.4724, 0.8127], ["O", 0.8034, 0.1701, 0.648], ["O", 0.7839, 0.5731, 0.9105], ["O", 0.9862, 0.4603, 0.7798], ["O", 0.2665, 0.8779, 0.7047], ["O", 0.5039, 0.5178, 0.9637], ["O", 0.2358, 0.5791, 0.9062], ["Zr", 0.3357, 0.8099, 0.8124], ["O", 0.4408, 0.3327, 0.8228], ["Zr", 0.6541, 0.0829, 0.8339], ["Zr", 0.8143, 0.5838, 0.747], ["Zr", 0.5198, 0.6187, 0.7251], ["O", 0.4869, 0.7686, 0.7075], ["O", 0.7918, 0.8276, 0.9021], ["O", 0.6767, 0.141, 0.8783], ["Zr", 0.9067, 0.1784, 0.7337], ["O", 0.439, 0.0944, 0.7654], ["O", 0.3237, 0.6516, 0.6492], ["O", 0.3711, 0.3268, 0.7692], ["Zr", 0.6834, 0.681, 0.935], ["O", 0.3017, 0.1635, 0.9618], ["O", 0.774, 0.2706, 0.7274], ["Zr", 0.2334, 0.2472, 0.7322], ["O", 0.0384, 0.1037, 0.713], ["O", 0.3515, 0.4838, 0.8533], ["O", 0.858, 0.375, 0.9117], ["O", 0.6059, 0.4536, 0.718], ["Zr", 0.0353, 0.3655, 0.8954], ["O", 0.1123, 0.3387, 0.7478], ["Ga", 0.3964, 0.6458, 0.8769], ["Zr", 0.3612, 0.0472, 0.6761], ["O", 0.4803, 0.9847, 0.6467], ["O", 0.687, 0.2982, 0.8318], ["O", 0.5858, 0.6143, 0.8075], ["O", 0.9988, 0.5079, 0.9637], ["O", 0.994, 0.8508, 0.8572], ["O", 0.6731, 0.8538, 0.6482], ["O", 0.1725, 0.3324, 0.9639], ["Zr", 0.7414, 0.0017, 0.8983], ["O", 0.1951, 0.8314, 0.963], ["O", 0.9977, 0.9989, 0.9635], ["O", 0.366, 0.1758, 0.7115], ["O", 0.1695, 0.3315, 0.6464], ["O", 0.3386, 0.4442, 0.7053], ["O", 0.0375, 0.6854, 0.7459], ["Zr", 0.8985, 0.9247, 0.6862], ["O", 0.9955, 0.9998, 0.6478], ["O", 0.8634, 0.6367, 0.7948], ["O", 0.0076, 0.5065, 0.651], ["O", 0.1443, 0.2908, 0.8092], ["Zr", 0.2008, 0.896, 0.7472], ["O", 0.755, 0.5556, 0.8535], ["Zr", 0.0291, 0.3997, 0.818], ["O", 0.8218, 0.6506, 0.9646], ["Zr", 0.1379, 0.1372, 0.9329], ["O", 0.3362, 0.6671, 0.9644], ["O", 0.5166, 0.5048, 0.6478], ["O", 0.6773, 0.3987, 0.7692], ["Zr", 0.3654, 0.4736, 0.8022], ["O", 0.0055, 0.835, 0.7054], ["Zr", 0.7148, 0.3606, 0.8773], ["Zr", 0.5639, 0.2414, 0.7346], ["O", 0.392, 0.5881, 0.761], ["O", 0.5061, 0.3063, 0.8828], ["Zr", 0.6809, 0.5368, 0.6742], ["O", 0.5004, 0.5982, 0.908], ["O", 0.7085, 0.7169, 0.6948], ["O", 0.2387, 0.5758, 0.8064], ["O", 0.7774, 0.0223, 0.7003], ["Ga", 0.8402, 0.4863, 0.9425], ["Zr", 0.8219, 0.3153, 0.68], ["Zr", 0.2283, 0.9412, 0.8637], ["O", 0.3346, 0.1679, 0.6465], ["Ga", 0.8422, 0.7138, 0.8786], ["O", 0.4118, 0.024, 0.8317], ["Zr", 0.2057, 0.477, 0.6772], ["Zr", 0.9877, 0.0949, 0.8324], ["O", 0.9982, 0.3226, 0.6934], ["O", 0.9037, 0.9036, 0.8073], ["O", 0.806, 0.0133, 0.7613], ["O", 0.6798, 0.347, 0.963], ["O", 0.6781, 0.8224, 0.964], ["O", 0.8632, 0.1839, 0.8155]]}, "structure_after_r2scan": {"lattice_angstrom": [[9.228, 5.328, 0.0], [-9.228, 5.328, 0.0], [0.0, 0.0, 44.828]], "sites_fractional": [["Si", 0.0019, 0.5011, 0.6125], ["Si", 0.1674, 0.8352, 0.6115], ["Si", 0.9996, 0.0014, 0.6113], ["Si", 0.1667, 0.332, 0.6102], ["Si", 0.3332, 0.6644, 0.6123], ["Si", 0.3334, 0.1681, 0.6105], ["Si", 0.5007, 0.5003, 0.6112], ["Si", 0.6685, 0.8367, 0.6116], ["Si", 0.4962, 0.9969, 0.61], ["Si", 0.6669, 0.3344, 0.6116], ["Si", 0.8375, 0.67, 0.6112], ["Si", 0.83, 0.1674, 0.6112], ["C", 0.1673, 0.6674, 0.5983], ["C", 0.332, 0.9999, 0.5968], ["C", 0.1662, 0.166, 0.5969], ["C", 0.3344, 0.5003, 0.5972], ["C", 0.4994, 0.8314, 0.5976], ["C", 0.5013, 0.3344, 0.5973], ["C", 0.669, 0.6692, 0.598], ["C", 0.8334, 0.0023, 0.5974], ["C", 0.6631, 0.1663, 0.5973], ["C", 0.8351, 0.5009, 0.598], ["C", 0.0017, 0.8352, 0.5974], ["C", 0.9991, 0.3342, 0.5977], ["Si", 0.1666, 0.6665, 0.5557], ["Si", 0.3328, 0.9997, 0.555], ["Si", 0.1664, 0.1663, 0.5551], ["Si", 0.3338, 0.5003, 0.5553], ["Si", 0.4997, 0.8325, 0.5553], ["Si", 0.5003, 0.3334, 0.5552], ["Si", 0.6672, 0.6673, 0.5555], ["Si", 0.8333, 0.0005, 0.5553], ["Si", 0.6657, 0.1667, 0.5552], ["Si", 0.8338, 0.5, 0.5555], ["Si", 0.0004, 0.8336, 0.5553], ["Si", 0.9996, 0.3336, 0.5555], ["C", 0.1667, 0.5, 0.5412], ["C", 0.3333, 0.8333, 0.5412], ["C", 0.1667, 1.0, 0.5412], ["C", 0.3333, 0.3333, 0.5412], ["C", 0.5, 0.6667, 0.5412], ["C", 0.5, 0.1667, 0.5412], ["C", 0.6667, 0.5, 0.5412], ["C", 0.8333, 0.8333, 0.5412], ["C", 0.6667, 1.0, 0.5412], ["C", 0.8333, 0.3333, 0.5412], ["C", 0.0, 0.6667, 0.5412], ["C", 0.0, 0.1667, 0.5412], ["Si", 0.1667, 0.5, 0.499], ["Si", 0.3333, 0.8333, 0.499], ["Si", 0.1667, 1.0, 0.499], ["Si", 0.3333, 0.3333, 0.499], ["Si", 0.5, 0.6667, 0.499], ["Si", 0.5, 0.1667, 0.499], ["Si", 0.6667, 0.5, 0.499], ["Si", 0.8333, 0.8333, 0.499], ["Si", 0.6667, 1.0, 0.499], ["Si", 0.8333, 0.3333, 0.499], ["Si", 0.0, 0.6667, 0.499], ["Si", 0.0, 0.1667, 0.499], ["C", 0.1667, 0.6667, 0.4849], ["C", 0.3333, 0.0, 0.4849], ["C", 0.1667, 0.1667, 0.4849], ["C", 0.3333, 0.5, 0.4849], ["C", 0.5, 0.8333, 0.4849], ["C", 0.5, 0.3333, 0.4849], ["C", 0.6667, 0.6667, 0.4849], ["C", 0.8333, 0.0, 0.4849], ["C", 0.6667, 0.1667, 0.4849], ["C", 0.8333, 0.5, 0.4849], ["C", 0.0, 0.8333, 0.4849], ["C", 0.0, 0.3333, 0.4849], ["Si", 0.1667, 0.6667, 0.4428], ["Si", 0.3333, 0.0, 0.4428], ["Si", 0.1667, 0.1667, 0.4428], ["Si", 0.3333, 0.5, 0.4428], ["Si", 0.5, 0.8333, 0.4428], ["Si", 0.5, 0.3333, 0.4428], ["Si", 0.6667, 0.6667, 0.4428], ["Si", 0.8333, 0.0, 0.4428], ["Si", 0.6667, 0.1667, 0.4428], ["Si", 0.8333, 0.5, 0.4428], ["Si", 0.0, 0.8333, 0.4428], ["Si", 0.0, 0.3333, 0.4428], ["C", 1.0, 0.5, 0.4289], ["C", 0.1667, 0.8333, 0.4289], ["C", 0.0, 0.0, 0.4289], ["C", 0.1667, 0.3333, 0.4289], ["C", 0.3333, 0.6667, 0.4289], ["C", 0.3333, 0.1667, 0.4289], ["C", 0.5, 0.5, 0.4289], ["C", 0.6667, 0.8333, 0.4289], ["C", 0.5, 1.0, 0.4289], ["C", 0.6667, 0.3333, 0.4289], ["C", 0.8333, 0.6667, 0.4289], ["C", 0.8333, 0.1667, 0.4289], ["Si", 1.0, 0.5, 0.3867], ["Si", 0.1667, 0.8333, 0.3867], ["Si", 0.0, 0.0, 0.3867], ["Si", 0.1667, 0.3333, 0.3867], ["Si", 0.3333, 0.6667, 0.3867], ["Si", 0.3333, 0.1667, 0.3867], ["Si", 0.5, 0.5, 0.3867], ["Si", 0.6667, 0.8333, 0.3867], ["Si", 0.5, 1.0, 0.3867], ["Si", 0.6667, 0.3333, 0.3867], ["Si", 0.8333, 0.6667, 0.3867], ["Si", 0.8333, 0.1667, 0.3867], ["C", 0.1667, 0.6667, 0.3726], ["C", 0.3333, 0.0, 0.3726], ["C", 0.1667, 0.1667, 0.3726], ["C", 0.3333, 0.5, 0.3726], ["C", 0.5, 0.8333, 0.3726], ["C", 0.5, 0.3333, 0.3726], ["C", 0.6667, 0.6667, 0.3726], ["C", 0.8333, 0.0, 0.3726], ["C", 0.6667, 0.1667, 0.3726], ["C", 0.8333, 0.5, 0.3726], ["C", 0.0, 0.8333, 0.3726], ["C", 0.0, 0.3333, 0.3726], ["H", 0.1667, 0.6667, 0.3487], ["H", 0.3333, 0.0, 0.3487], ["H", 0.1667, 0.1667, 0.3487], ["H", 0.3333, 0.5, 0.3487], ["H", 0.5, 0.8333, 0.3487], ["H", 0.5, 0.3333, 0.3487], ["H", 0.6667, 0.6667, 0.3487], ["H", 0.8333, 0.0, 0.3487], ["H", 0.6667, 0.1667, 0.3487], ["H", 0.8333, 0.5, 0.3487], ["H", 0.0, 0.8333, 0.3487], ["H", 0.0, 0.3333, 0.3487], ["Si", 0.9993, 0.5032, 0.9994], ["Si", 0.1711, 0.833, 0.9984], ["Si", 0.0001, 0.997, 0.9995], ["Si", 0.1657, 0.3288, 0.0004], ["Si", 0.3322, 0.666, 0.0006], ["Si", 0.328, 0.1641, 0.9978], ["Si", 0.5005, 0.4999, 0.0003], ["Si", 0.6659, 0.8298, 0.9997], ["Si", 0.4986, 0.0005, 0.9996], ["Si", 0.6681, 0.3362, 0.9986], ["Si", 0.8328, 0.6639, 0.0006], ["Si", 0.8324, 0.1658, 0.0071], ["C", 0.1668, 0.6655, 0.0141], ["C", 0.3336, 0.0017, 0.0136], ["C", 0.1642, 0.1641, 0.0143], ["C", 0.3321, 0.4984, 0.0138], ["C", 0.5004, 0.8332, 0.0135], ["C", 0.4981, 0.3311, 0.0125], ["C", 0.6665, 0.6654, 0.0146], ["C", 0.8324, 0.9981, 0.0137], ["C", 0.6659, 0.1673, 0.0136], ["C", 0.8332, 0.499, 0.0147], ["C", 0.0013, 0.8315, 0.0131], ["C", 0.0003, 0.334, 0.0134], ["Si", 0.1664, 0.6669, 0.0559], ["Si", 0.3328, 0.0002, 0.0555], ["Si", 0.1668, 0.1659, 0.056], ["Si", 0.3333, 0.4996, 0.0561], ["Si", 0.4995, 0.8328, 0.0558], ["Si", 0.4995, 0.3328, 0.0553], ["Si", 0.6662, 0.6659, 0.0563], ["Si", 0.8331, 0.9991, 0.0567], ["Si", 0.6658, 0.1669, 0.0566], ["Si", 0.8333, 0.5003, 0.0561], ["Si", 0.0011, 0.833, 0.0555], ["Si", 0.0005, 0.334, 0.0567], ["C", 0.1667, 0.5, 0.0701], ["C", 0.3333, 0.8333, 0.0701], ["C", 0.1667, 1.0, 0.0701], ["C", 0.3333, 0.3333, 0.0701], ["C", 0.5, 0.6667, 0.0701], ["C", 0.5, 0.1667, 0.0701], ["C", 0.6667, 0.5, 0.0701], ["C", 0.8333, 0.8333, 0.0701], ["C", 0.6667, 1.0, 0.0701], ["C", 0.8333, 0.3333, 0.0701], ["C", 0.0, 0.6667, 0.0701], ["C", 0.0, 0.1667, 0.0701], ["Si", 0.1667, 0.5, 0.1123], ["Si", 0.3333, 0.8333, 0.1123], ["Si", 0.1667, 1.0, 0.1123], ["Si", 0.3333, 0.3333, 0.1123], ["Si", 0.5, 0.6667, 0.1123], ["Si", 0.5, 0.1667, 0.1123], ["Si", 0.6667, 0.5, 0.1123], ["Si", 0.8333, 0.8333, 0.1123], ["Si", 0.6667, 1.0, 0.1123], ["Si", 0.8333, 0.3333, 0.1123], ["Si", 0.0, 0.6667, 0.1123], ["Si", 0.0, 0.1667, 0.1123], ["C", 0.1667, 0.6667, 0.1264], ["C", 0.3333, 0.0, 0.1264], ["C", 0.1667, 0.1667, 0.1264], ["C", 0.3333, 0.5, 0.1264], ["C", 0.5, 0.8333, 0.1264], ["C", 0.5, 0.3333, 0.1264], ["C", 0.6667, 0.6667, 0.1264], ["C", 0.8333, 0.0, 0.1264], ["C", 0.6667, 0.1667, 0.1264], ["C", 0.8333, 0.5, 0.1264], ["C", 0.0, 0.8333, 0.1264], ["C", 0.0, 0.3333, 0.1264], ["Si", 0.1667, 0.6667, 0.1685], ["Si", 0.3333, 0.0, 0.1685], ["Si", 0.1667, 0.1667, 0.1685], ["Si", 0.3333, 0.5, 0.1685], ["Si", 0.5, 0.8333, 0.1685], ["Si", 0.5, 0.3333, 0.1685], ["Si", 0.6667, 0.6667, 0.1685], ["Si", 0.8333, 0.0, 0.1685], ["Si", 0.6667, 0.1667, 0.1685], ["Si", 0.8333, 0.5, 0.1685], ["Si", 0.0, 0.8333, 0.1685], ["Si", 0.0, 0.3333, 0.1685], ["C", 1.0, 0.5, 0.1824], ["C", 0.1667, 0.8333, 0.1824], ["C", 0.0, 0.0, 0.1824], ["C", 0.1667, 0.3333, 0.1824], ["C", 0.3333, 0.6667, 0.1824], ["C", 0.3333, 0.1667, 0.1824], ["C", 0.5, 0.5, 0.1824], ["C", 0.6667, 0.8333, 0.1824], ["C", 0.5, 1.0, 0.1824], ["C", 0.6667, 0.3333, 0.1824], ["C", 0.8333, 0.6667, 0.1824], ["C", 0.8333, 0.1667, 0.1824], ["Si", 1.0, 0.5, 0.2247], ["Si", 0.1667, 0.8333, 0.2247], ["Si", 0.0, 0.0, 0.2247], ["Si", 0.1667, 0.3333, 0.2247], ["Si", 0.3333, 0.6667, 0.2247], ["Si", 0.3333, 0.1667, 0.2247], ["Si", 0.5, 0.5, 0.2247], ["Si", 0.6667, 0.8333, 0.2247], ["Si", 0.5, 1.0, 0.2247], ["Si", 0.6667, 0.3333, 0.2247], ["Si", 0.8333, 0.6667, 0.2247], ["Si", 0.8333, 0.1667, 0.2247], ["C", 0.1667, 0.6667, 0.2387], ["C", 0.3333, 0.0, 0.2387], ["C", 0.1667, 0.1667, 0.2387], ["C", 0.3333, 0.5, 0.2387], ["C", 0.5, 0.8333, 0.2387], ["C", 0.5, 0.3333, 0.2387], ["C", 0.6667, 0.6667, 0.2387], ["C", 0.8333, 0.0, 0.2387], ["C", 0.6667, 0.1667, 0.2387], ["C", 0.8333, 0.5, 0.2387], ["C", 0.0, 0.8333, 0.2387], ["C", 0.0, 0.3333, 0.2387], ["H", 0.1667, 0.6667, 0.2626], ["H", 0.3333, 0.0, 0.2626], ["H", 0.1667, 0.1667, 0.2626], ["H", 0.3333, 0.5, 0.2626], ["H", 0.5, 0.8333, 0.2626], ["H", 0.5, 0.3333, 0.2626], ["H", 0.6667, 0.6667, 0.2626], ["H", 0.8333, 0.0, 0.2626], ["H", 0.6667, 0.1667, 0.2626], ["H", 0.8333, 0.5, 0.2626], ["H", 0.0, 0.8333, 0.2626], ["H", 0.0, 0.3333, 0.2626], ["Zr", 0.324, 0.4933, 0.9372], ["O", 0.241, 0.3202, 0.9094], ["O", 0.6803, 0.3493, 0.649], ["O", 0.173, 0.8404, 0.6488], ["Zr", 0.3108, 0.266, 0.8675], ["O", 0.8471, 0.6732, 0.6484], ["O", 0.5668, 0.8899, 0.8033], ["O", 0.1593, 0.0462, 0.76], ["Zr", 0.3641, 0.8482, 0.9364], ["Zr", 0.1604, 0.5529, 0.7532], ["Zr", 0.3091, 0.1194, 0.7961], ["O", 0.1443, 0.7338, 0.8389], ["O", 0.535, 0.0744, 0.6982], ["Ga", 0.9966, 0.7711, 0.8159], ["Zr", 0.0591, 0.6929, 0.685], ["O", 0.5432, 0.8669, 0.9146], ["O", 0.2909, 0.7659, 0.7654], ["O", 0.77, 0.9738, 0.8542], ["Zr", 0.563, 0.8981, 0.6803], ["O", 0.7026, 0.6761, 0.7535], ["O", 0.8546, 0.5193, 0.6981], ["O", 0.4192, 0.7646, 0.8511], ["O", 0.0622, 0.2206, 0.8652], ["O", 0.9588, 0.4054, 0.8573], ["Zr", 0.7045, 0.8188, 0.7867], ["O", 0.1737, 0.8828, 0.7953], ["O", 0.1913, 0.0838, 0.8372], ["O", 0.9333, 0.1449, 0.9173], ["O", 0.19, 0.0644, 0.8952], ["O", 0.5025, 0.005, 0.9637], ["O", 0.281, 0.87, 0.8996], ["O", 0.1492, 0.5784, 0.7077], ["Zr", 0.6573, 0.4503, 0.8125], ["O", 0.8117, 0.1735, 0.6471], ["O", 0.7729, 0.5592, 0.9108], ["O", 0.9729, 0.4467, 0.7767], ["O", 0.2546, 0.8562, 0.7041], ["O", 0.4996, 0.5132, 0.9633], ["O", 0.2221, 0.5528, 0.9044], ["Zr", 0.327, 0.789, 0.8126], ["O", 0.4296, 0.3113, 0.8221], ["Zr", 0.6443, 0.0632, 0.8338], ["Zr", 0.8093, 0.5596, 0.7476], ["Zr", 0.5123, 0.5905, 0.7258], ["O", 0.4623, 0.7257, 0.7061], ["O", 0.7838, 0.8134, 0.9014], ["O", 0.6716, 0.1267, 0.8782], ["Zr", 0.8892, 0.1566, 0.7325], ["O", 0.4262, 0.0736, 0.7652], ["O", 0.33, 0.655, 0.6491], ["O", 0.3545, 0.3052, 0.769], ["Zr", 0.6782, 0.6739, 0.9355], ["O", 0.302, 0.1602, 0.9618], ["O", 0.7635, 0.2563, 0.7243], ["Zr", 0.2128, 0.2228, 0.7322], ["O", 0.0185, 0.0827, 0.7127], ["O", 0.3415, 0.4617, 0.8525], ["O", 0.8556, 0.3674, 0.9108], ["O", 0.5976, 0.4319, 0.7173], ["Zr", 0.0289, 0.3494, 0.8941], ["O", 0.0951, 0.3155, 0.7479], ["Ga", 0.3851, 0.6218, 0.8759], ["Zr", 0.3464, 0.0294, 0.6754], ["O", 0.4786, 0.9804, 0.6468], ["O", 0.6779, 0.279, 0.8314], ["O", 0.5733, 0.5921, 0.8067], ["O", 0.9966, 0.5047, 0.9634], ["O", 0.9846, 0.8275, 0.8572], ["O", 0.672, 0.8496, 0.6484], ["O", 0.1677, 0.3271, 0.9637], ["Zr", 0.7393, 0.9907, 0.8986], ["O", 0.1951, 0.8328, 0.9629], ["O", 0.9944, 0.9943, 0.9636], ["O", 0.3485, 0.152, 0.7119], ["O", 0.1713, 0.335, 0.6461], ["O", 0.3294, 0.419, 0.7058], ["O", 0.0312, 0.6782, 0.7441], ["Zr", 0.8798, 0.9067, 0.6838], ["O", 0.9924, 0.9961, 0.6474], ["O", 0.855, 0.6143, 0.7951], ["O", 0.0068, 0.5044, 0.6504], ["O", 0.1299, 0.272, 0.8089], ["Zr", 0.2013, 0.8838, 0.747], ["O", 0.7449, 0.5356, 0.8534], ["Zr", 0.013, 0.3806, 0.8151], ["O", 0.8196, 0.6472, 0.9642], ["Zr", 0.1375, 0.1259, 0.933], ["O", 0.3344, 0.6644, 0.9633], ["O", 0.5134, 0.5003, 0.6476], ["O", 0.6642, 0.3751, 0.7694], ["Zr", 0.3535, 0.4533, 0.8017], ["O", 0.9975, 0.827, 0.7013], ["Zr", 0.7053, 0.3416, 0.8773], ["Zr", 0.5501, 0.2182, 0.7335], ["O", 0.3799, 0.5673, 0.7607], ["O", 0.4971, 0.2851, 0.8822], ["Zr", 0.6745, 0.5226, 0.6737], ["O", 0.4935, 0.5912, 0.9077], ["O", 0.6956, 0.6984, 0.6951], ["O", 0.2244, 0.5543, 0.8055], ["O", 0.7554, 0.0002, 0.6996], ["Ga", 0.8374, 0.4777, 0.942], ["Zr", 0.8366, 0.3184, 0.6784], ["Zr", 0.2184, 0.9202, 0.8639], ["O", 0.3374, 0.1642, 0.6466], ["Ga", 0.8304, 0.6941, 0.8785], ["O", 0.4027, 0.0024, 0.832], ["Zr", 0.2177, 0.4775, 0.6776], ["Zr", 0.9782, 0.0787, 0.8321], ["O", 0.0025, 0.3129, 0.6929], ["O", 0.8946, 0.8847, 0.8072], ["O", 0.7889, 0.9888, 0.7601], ["O", 0.6783, 0.3418, 0.9629], ["O", 0.6784, 0.8204, 0.9637], ["O", 0.8513, 0.1634, 0.8141]]}, "definitions": "The barrier for holes is the channel's valence edge less the insulator's, and that for electrons is the insulator's conduction edge less the channel's. By our own rule, the glass's valence edge passes over one filled level for every 20 anions, which in oxides usually puts it 0.2 to 0.7 eV under the highest, and with nitrogen can put it further. Its conduction edge passes over up to as many empty levels that are spread over fewer than ten atoms.", "run_times": ["r²SCAN and HSE06 on the channel's crystal (8 atoms): 8 s on 16 vCPUs (Intel Xeon).", "melt, quench and vibrations of the glass with PET-MAD, 6 runs (103 atoms): 2,707 to 3,228 s each on 4 vCPUs (AMD EPYC).", "r²SCAN relaxation of the glass in the DFT code, 6 runs (103 atoms): 132 to 308 s each on 16 vCPUs (AMD EPYC).", "levels of the glass in the DFT code, once with HSE06 and twice with dielectric-dependent PBE0, 6 runs (103 atoms): 269 to 403 s each on 16 vCPUs (AMD EPYC, Intel Xeon).", "melt and quench of the insulator on the channel with PET-MAD, 10 runs (283 atoms): 872 to 1,449 s each on 16 vCPUs (AMD EPYC, Intel Xeon).", "r²SCAN relaxation of the stack in the DFT code, 10 runs (379 atoms): 278 to 440 s each on 16 vCPUs (Intel Xeon)."]}